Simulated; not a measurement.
{"property": "binding of a point defect to a dislocation", "host": "Ge", "host_structure": "diamond-cubic", "dislocation": "perfect screw dislocation", "burgers_vector": "1/2⟨110⟩, 4.02 Å long", "line": "⟨110⟩", "form": "glide set, reconstructed with a double period, which in r²SCAN lies 0.06 eV/Å above the lowest form found", "defect": "interstitial B", "series": ["Interstitials at the perfect screw dislocation (glide set) in Ge, by defect", "Interstitial B at the dislocations of Ge, by dislocation", "Interstitial B at the perfect screw dislocation (glide set) in diamond-cubic elements, by host"], "definition": "The defect's energy in the perfect crystal less that at its best place found at the core, each over the same cell without it, so that a positive value means attraction. The defect is defined by the atoms added and removed, and may take any shape. The main value has the Fermi level 48% of the way up each method's own gap, which is about as near to the middle as the clean cores stay neutral in HSE06, and on each side the charge that HSE06 makes stable there, among those found. The cores' own bands keep their filling.", "cell": "A periodic cell of 576 atoms, 16.1 Å long along the line, has two straight dislocations of opposite sign. Each lies 20 Å from the nearest other, and the cell was strained to cancel its mean stress, except along the line. They were begun undissociated, and the cell is too small for widely split partials. One dislocation takes the defect.", "method": "Plane-wave PAW DFT in our DFT code, at 0 K, with no vibrations or spin–orbit coupling. Every run has a cutoff of 330 eV (the middle of its fade, and below the program's default for many elements), with our DFT code's larger frozen core for Ge, and Gaussian smearing of 0.01 eV. r²SCAN relaxed the structures, at its own lattice. The values in HSE06 and a dielectric-dependent r²SCAN hybrid (5.6% exact exchange, which is 1/ε∞ in r²SCAN) are single points on those. Each supercell's energy follows our DFT code's search for lower electronic states, magnetic ones included. The reference is a perfect supercell of 576 atoms with the same length along the line. Forces are under 0.02 eV/Å, at the k-point (¼, ¼, ¼). Charged cells have Kumagai and Oba's correction, with r²SCAN's static permittivity (a mean of 17.7), and the two cells are aligned by the potential at the atoms farthest from the cores. A charge counts only where our own test finds its carriers bound to the defect, and not spread through the cell or along a core. A carrier that only a hybrid's own relaxation would trap is missed.", "search": "At the core the learned potential PET-MAD made 96 relaxations, from unlike hollows and other places and from random leaps. At each charge of the main search another learned potential relaxed 76 starts. In 32 more in all, the interstitial had changed places with a near atom. DFT relaxed 7 structures: the lowest of those, and at other charges its own lowest. The perfect crystal was searched likewise, with 20 in DFT.", "known_errors": "This kind of calculation missed its small check against measurements. In Si, r²SCAN binds neutral O 44% and neutral B 90% more strongly than measured, and neutral Au 53% more weakly, though measurements average over sites. A weaker check of sites, mostly against images of nitride alloys, passed with 9 of 10: in eight cases in GaN, AlN and diamond (four from one experiment) r²SCAN puts the solute on the observed side of the core, as its size alone would, and in GaN it picks the dislocation that gathers more Al, but not the one that gathers more Mg. Binding energies in other hosts, and the charge levels, are unchecked. In 15 repeats, a cell with 1.8 times the atoms changed r²SCAN's binding by 0.025 eV (3%) on average, and by up to 0.08 eV (20%) for a charged dopant in GaAs. In 5, a longer line changed it by 0.016 eV (1%) on average. In 29 random cases, two searches from different seeds, one twice as wide and neither with exchanges of atoms, gave main values within 0.05 eV in 25. For a vacancy and an interstitial in SiC they differed by 0.6 and 0.7 eV (19 and 66%). In 6 cases the energy at some charge differed by over 0.1 eV, so the other charges and the levels are less sure. On 67 bindings in 14 semiconductors, r²SCAN in VASP differed by 0.024 eV (2%) on average, and at most by 0.18 eV (43%), for Cu in InP. That leaves out five in which VASP ended in another spin state, and those in which it gave no value. In 58 tests of r²SCAN, PBEsol and RPBE on small cells, these settings gave forces within 0.5% of those at 600 eV with the default cores.", "doubts": ["Some of these results are doubtful; see the notes after them."], "charge": {"at_the_core": -1, "in_the_perfect_crystal": 1}, "binding_energy_eV": {"r²SCAN": 2.62, "HSE06": 2.75, "dielectric-dependent r²SCAN hybrid": 2.63}, "agreement": "All find attraction. They span 0.13 eV, or 5% of their mean size.", "by_charge": {"+3": {"r²SCAN at the core": "not calculated", "r²SCAN in the perfect crystal": "leaves holes in a band"}, "+1": {"r²SCAN at the core": "leaves holes in a band", "r²SCAN in the perfect crystal": "3 Ge at 1.92–2.03 Å, 0.0 μB"}, "0": {"r²SCAN at the core": "leaves holes in a band", "r²SCAN in the perfect crystal": "3 Ge at 1.95–2.02 Å, 1.0 μB"}, "−1": {"r²SCAN at the core": "4 Ge at 2.06–2.11 Å, 0.0 μB", "r²SCAN in the perfect crystal": "3 Ge at 1.99–2.02 Å, 0.0 μB", "binding_eV": {"r²SCAN": 2.93, "HSE06": 3.03}}, "−3": {"r²SCAN at the core": "not calculated", "r²SCAN in the perfect crystal": "leaves electrons in a band"}}, "charge_levels": {"about": "Transitions between the charges that count, in eV above the perfect crystal's valence edge, so with no shallow, hydrogen-like ones. HSE06 has only the charges that r²SCAN makes stable, or nearly so, in or near its gap, at the core or in the crystal. The core's are given only within the window in which the clean core stays neutral, as judged by the clean array's bands and by opening a bond to trap two carriers.", "r²SCAN": {"crystal's_gap": 0.34, "in_the_perfect_crystal": {"+1/0": 0.26}, "window": [0.05, 0.15], "at_the_core": "none found", "binding_eV_with_the_Fermi_level_at_the_window's_ends": [2.39, 2.59]}, "HSE06": {"crystal's_gap": 0.77, "in_the_perfect_crystal": {"+1/0": 0.46, "0/−1": 0.57}, "window": [0.17, 0.42], "at_the_core": "none found", "binding_eV_with_the_Fermi_level_at_the_window's_ends": [2.35, 2.85]}}, "structures_in_r²SCAN": {"about": "Of the main states. Atoms are given in Å from the guest, with z along the line, and at the core y normal to {111}. The crystal's nearest neighbours are 2.46 Å apart. An interstitial's clean site is the six nearest atoms of the clean cell. A Löwdin charge depends on its basis, and suits only a comparison of the two places.", "clean_core": {"period_ang": 8.03, "in_8.03_ang_of_line": {"rings_of_3_4_5_or_7_atoms": {"5": 4, "7": 8}, "atoms_without_their_four_usual_neighbours": {}}, "shortest_and_longest_bonds_ang": {"Ge–Ge": [2.4, 2.64]}, "least_and_greatest_bond_angle_deg": [92, 126]}, "at_the_core": {"ang_from_the_core's_middle": 1.1, "clean_site's_Voronoi_volume_percent_over_the_crystal's": 3.8, "electron's_potential_energy_at_the_clean_site_over_the_far_atoms'_eV": -0.0, "nearest_atoms": "4 Ge at 2.06–2.11 Å", "host_atoms_that_moved_over_0.3_bonds": 1, "Lowdin_charge_e": -0.67, "moment_added_to_the_cell_muB": 0.0, "charge_correction_eV": 0.04, "atoms": ["B 0.00 0.00 0.00", "Ge -1.21 0.07 1.66", "Ge -1.37 1.13 -1.06", "Ge 1.86 0.86 0.32", "Ge -0.12 -2.06 -0.43", "Ge -3.53 0.32 0.37", "Ge 3.17 0.15 -1.73", "Ge 1.01 -3.10 1.59", "Ge -0.01 0.13 3.78", "Ge -1.54 3.51 -0.48", "Ge 1.88 3.33 0.93", "Ge -2.44 -2.95 -0.95", "Ge 3.26 0.18 2.23", "Ge 0.99 -3.08 -2.37", "Ge -1.74 1.22 -3.56", "Ge -0.16 -2.34 3.59", "Ge -3.69 -2.14 0.94", "Ge 2.05 0.94 -3.77"]}, "in_the_perfect_crystal": {"nearest_atoms": "3 Ge at 1.92–2.03 Å", "host_atoms_that_moved_over_0.3_bonds": 1, "Lowdin_charge_e": -0.41, "moment_added_to_the_cell_muB": 0.0, "charge_correction_eV": 0.04, "atoms": ["B 0.00 0.00 0.00", "Ge -1.57 1.11 0.00", "Ge 1.61 1.23 0.00", "Ge -0.62 -1.93 0.00", "Ge 2.71 0.56 -2.08", "Ge 2.71 0.56 2.08", "Ge 0.37 -2.74 2.08", "Ge 0.37 -2.74 -2.08", "Ge -2.27 1.60 -2.23", "Ge -2.27 1.60 2.23", "Ge 2.67 -1.89 -2.04", "Ge 2.67 -1.89 2.04", "Ge -3.08 -2.56 0.00", "Ge 1.38 3.75 0.00", "Ge -0.86 0.61 -4.01", "Ge -0.86 0.61 4.01"]}}, "notes_on_the_results": {"doubts": ["In r²SCAN the clean cell would itself take up charge at that Fermi level, so the neutral line isn't the true reference there.", "Our DFT code warned of gap_may_close in HSE06 and the dielectric-dependent r²SCAN hybrid."]}, "run_times": ["r²SCAN relaxation of the host alone in the dipole's cell, with a search for lower electronic states, in our DFT code (576 atoms): 391 s on 32 vCPUs (AMD EPYC).", "a search of a defect's sites and shapes, with the learned potential PET-MAD, 2 runs (576 atoms): 413 to 445 s each on 16 vCPUs (AMD EPYC, Intel Xeon).", "r²SCAN relaxation of the defect in the dipole's cell, with a search for lower electronic states, in our DFT code, 7 runs (577 atoms): 32 to 145 s each on one H100.", "relaxations with a learned potential, and not DFT, 14 runs (577 atoms): 6 to 25 s each on one shared H100.", "r²SCAN relaxation of the host after the guest has left, in the dipole's cell, with a search for lower electronic states, in our DFT code, 2 runs (576 atoms): 33 s each on one H100.", "HSE06 single point of the defect in the dipole's cell, with a search for lower electronic states, in our DFT code (577 atoms): 51 s on one H100.", "HSE06 single point of the host alone in the dipole's cell, with a search for lower electronic states, in our DFT code (576 atoms): 47 s on one H200.", "r²SCAN relaxation of carriers that the clean core traps, in the dipole's cell, with a search for lower electronic states, in our DFT code, 2 runs (576 atoms): 489 to 642 s each on 32 vCPUs (AMD EPYC).", "dielectric-dependent r²SCAN hybrid single point of the defect in the dipole's cell, with a search for lower electronic states, in our DFT code (577 atoms): 65 s on one H100.", "dielectric-dependent r²SCAN hybrid single point of the host alone in the dipole's cell, with a search for lower electronic states, in our DFT code (576 atoms): 63 s on one H100.", "r²SCAN relaxation of the host alone in the perfect supercell, with a search for lower electronic states, in our DFT code (576 atoms): 359 s on 32 vCPUs (AMD EPYC).", "r²SCAN relaxation of the defect in the perfect supercell, with a search for lower electronic states, in our DFT code, 20 runs (577 atoms): 28 to 231 s each on one H100.", "HSE06 single point of the defect in the perfect supercell, with a search for lower electronic states, in our DFT code, 3 runs (577 atoms): 50 to 56 s each on one H100.", "HSE06 single point of the host alone in the perfect supercell, with a search for lower electronic states, in our DFT code (576 atoms): 46 s on one H200.", "dielectric-dependent r²SCAN hybrid single point of the defect in the perfect supercell, with a search for lower electronic states, in our DFT code (577 atoms): 65 s on one H100.", "dielectric-dependent r²SCAN hybrid single point of the host alone in the perfect supercell, with a search for lower electronic states, in our DFT code (576 atoms): 62 s on one H200."]}